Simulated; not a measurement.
{"formula": "SrPdGa2Ge", "space_group": "Imm2", "property": "plasma frequency and Fermi velocity", "method": {"name": "r²SCAN", "program": "The DFT code and BoltzTraP2 26.3.1", "known_error": "In our tests on 28 metals, its plasma frequencies missed the measured ones by 13% in the median and were mostly too high, most of all in the magnets Fe and FeSn, at 1.7 and 2.6 times the measured."}, "notes": ["BoltzTraP2 interpolated the bands from 331 irreducible k-points. The sums over the Fermi surface are at 300 K, without spin–orbit coupling. The plasma frequency is Drude's, unscreened. All electrons are taken to have one mean free path λ, which isn't calculated. Correlations that make electrons heavier are left out."], "structure": {"cell": {"a": 4.227, "b": 4.365, "c": 10.854}, "sites": [["Sr", "2a", 0, 0, 0], ["Pd", "2b", 0, 0.5, 0.2546], ["Ga", "2a", 0, 0, 0.621], ["Ga", "2b", 0, 0.5, 0.7481], ["Ge", "2a", 0, 0, 0.3835]], "relaxed_in": "r²SCAN", "starting_structure": "a calculated one from the Alexandria database"}, "values": {"plasma_frequency_eV": 4.8, "rms_fermi_velocity_1e5_m_per_s": 7.84, "resistivity_times_mean_free_path_1e-16_ohm_m2": 17.1, "lowest_plasma_frequency_eV": 4.64, "highest_plasma_frequency_eV": 5.03, "resistivity_times_mean_free_path_along_best_axis_1e-16_ohm_m2": 15.6, "resistivity_times_mean_free_path_along_worst_axis_1e-16_ohm_m2": 18.4}, "ground_state": {"method": "r²SCAN", "program": "dft", "energy_above_hull_meV_per_atom": 31, "magnetic_order": "none"}, "notes_on_the_results": {"notes": ["The plasma frequency is 5.03 eV along a, 4.72 along b and 4.64 along c, with a root mean square of 4.80. On their own k-mesh, these sums have 0.29 states per eV and atom at the Fermi level.", "The resistivity times λ is 15.6 × 10⁻¹⁶ Ω m² along a, 17.6 along b and 18.4 along c, with a harmonic mean of 17.1."]}, "run_times": {"this_property": ["r²SCAN single point with band energies, 3 runs (5 atoms, 480 k-points): from 24 s (bands at 152 k-points) to 59 s (bands at 320 k-points) on 4 vCPUs (Intel Xeon), summing to 2.1 min.", "BoltzTraP2, band interpolation and Boltzmann transport, 2 runs (5 atoms, 3 bands): 7 s (152 irreducible k-points) and 7 s (331 irreducible k-points) on 4 vCPUs (AMD EPYC).", "Together these used 9.3 vCPU-minutes."]}}